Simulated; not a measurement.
{"formula": "Mg5Te4S", "space_group": "I-4m2", "property": "effective masses", "method": {"name": "r²SCAN+rVV10 without spin–orbit coupling or phonons, as the bare bands' conductivity masses, averaged over each edge's carriers at 300 K", "program": "The DFT code and BoltzTraP2 26.3.1", "known_error": "In our tests against HSE06 with spin–orbit coupling, r²SCAN's mean masses were 8% off for the electrons of 12 semiconductors and 13% off for the holes of nine, which were mostly too light."}, "notes": ["A carrier's mass is the harmonic mean over directions.", "The distance to the next band is the least at one k-point, among the states within 0.1 eV of the edge.", "Spin–orbit coupling on its heavy atoms can change the masses markedly.", "Spin–orbit coupling splits a degenerate valence top, and can make the holes' density-of-states mass lighter.", "The remaining notes are on the crystal's structure and ground state.", "The gap in r²SCAN+rVV10 is typically 20 to 30% too narrow, by our tests.", "With spin–orbit coupling a gap in r²SCAN+rVV10 is usually too narrow, so it needn't be nearer the real one than the gap without."], "structure": {"cell": {"a": 4.466, "c": 30.953}, "sites": [["Mg", "2a", 0, 0, 0], ["Mg", "4e", 0, 0, 0.2126], ["Mg", "4e", 0, 0, 0.3932], ["Te", "4f", 0, 0.5, 0.0534], ["Te", "4f", 0, 0.5, 0.6598], ["S", "2c", 0, 0.5, 0.25]], "relaxed_in": "r²SCAN+rVV10", "starting_structure": "a calculated one, made by putting other elements into a structure from the Materials Project or the Crystallography Open Database and relaxing it with the learned potential PET-OMat"}, "values": {"electron_mass_mₑ": 0.31, "electron_masses_by_direction_mₑ": {"in the ab plane": 0.3, "along c": 0.34}, "electron_density_of_states_mass_mₑ": 0.29, "effective_density_of_conduction_states_at_300_K_per_cm3": 3.9e+18, "conduction_bottom_at": "Γ", "distance_to_the_next_conduction_band_eV": 0.6, "hole_mass_mₑ": 1.0, "hole_masses_by_direction_mₑ": {"in the ab plane": 0.75, "along c": 3.3}, "hole_density_of_states_mass_mₑ": 3.1, "effective_density_of_valence_states_at_300_K_per_cm3": 1.4e+20, "valence_top_at": "Γ", "distance_to_the_next_valence_band_eV": 0.0}, "ground_state": {"method": "r²SCAN+rVV10", "program": "dft", "energy_above_hull_meV_per_atom": 38, "magnetic_order": "none"}, "notes_on_the_results": {"notes": ["Two bands meet at the valence top."]}, "run_times": {"this_property": ["r²SCAN+rVV10 single point with band energies, 2 runs (10 atoms, 25 k-points): 16 s (bands at 30 k-points) and 27 s (bands at 24 k-points) on 4 vCPUs (AMD EPYC).", "r²SCAN+rVV10 single point with band energies, 4 runs (10 atoms, 25 k-points): from 22 s (bands at 103 k-points) to 41 s (bands at 320 k-points) on 16 vCPUs, summing to 2.3 min.", "BoltzTraP2, band interpolation and Boltzmann transport (10 atoms, 6 bands, 377 irreducible k-points): 20 s on 4 vCPUs (AMD EPYC).", "Together these used 40 vCPU-minutes."]}}